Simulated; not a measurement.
{"material": "amorphous SiO₂/largely crystalline HfO₂ with an oxide layer of 75% Tm and 25% Po", "family": "dipole layers between amorphous silica and largely crystalline hafnia", "design": {"dopant": "Po", "codopant": "Tm", "share": 75}, "added_cations_1e14_per_cm2": {"Po": 1.81, "Tm": 5.44}, "method": "Learned potentials made this structure. NEP89 quenched the two films, and PET-MAD relaxed them, and then, with every mass set to 25 u, melted the middle of the stack at 5000 K, held it at 3200 K for 4.5 ps, cooled it to 1400 K in 9 ps and then to 100 K, and relaxed it. r²SCAN in our DFT code at 500 eV (PAW, Γ point, dipole correction) then relaxed it for up to 12 steps, towards 0.12 eV/Å. Atoms tagged 0 stayed where the potentials put them, and those tagged 2 moved as one body. The undoped stacks' and crystalline oxides' values were calculated beforehand in our DFT code, with the same PAW files. A threshold shift is the vacuum step of a blank, which is the same stack with a layer of HfO₂, less this stack's. The learned potential is poor for open 4f shells, so it melted Lu in place of Tm, and only the DFT relaxation tells the two apart. There Tm is trivalent, with its 4f electrons held in the core, so their levels are left out of the gap.", "check_against_measurements": "This method missed its check: for six elements, differences between mean shifts were 0.32 V off, where 0.25 was allowed and predicting no change gives 0.44. That supports a large change's direction, and not its size. The other quantities are unchecked. No measured shift was compared for Po. No measured shift was compared for Tm.", "limits": "There is no silicon channel, gate metal or fixed charge, and the layer was put at the interface by hand. The potentials have no explicit long-range electrostatics. PET-MAD's energies favour large dipoles more than r²SCAN's do, so it probably exaggerates differences between layers. The slab's free faces can set its gap. The melt's height is fixed by an assumed volume for each oxide, which the added thickness mostly repeats.", "note": "This is one small glass. Its step scatters from glass to glass by 0.6 to 1.2 V, depending on the layer, so only the mean of many is a prediction. A state's shares are as our DFT code divides it among the atoms, and another division would give other shares.", "caution": "Some of these results are doubtful; see the notes after them.", "zero_of_the_shifts": "The blank only adds HfO₂ to HfO₂, which should shift nothing, yet its vacuum step lies 0.26 ± 0.05 V from that of the stack with no layer, for an unknown cause. So the zero of these shifts is unsure by about that much, and those from the blank were mostly more negative than the measured ones.", "threshold_shift_of_all_cells_V": {"mean": -0.529, "standard_error": 0.073, "cells": 125, "mean_from_the_stack_with_no_layer": -0.262}, "r2SCAN": {"vacuum_step_hafnia_less_silica_eV": -0.293, "slab_gap_eV": 3.477, "highest_filled_state_shares": {"O": 0.94, "Si": 0.0, "Hf": 0.04, "Tm": 0.02, "Po": 0.0}, "lowest_empty_state_shares": {"O": 0.48, "Si": 0.04, "Hf": 0.01, "Tm": 0.02, "Po": 0.45}, "threshold_shift_V": -1.046, "largest_force_left_eV_per_angstrom": 0.32, "dopants": {"Po": {"effective_coordination_number": 3.37, "oxygen_bond_angstrom": 2.066, "share_of_its_oxygens_on_Si": 0.71, "share_of_its_oxygens_on_Hf": 0.14}, "Tm": {"effective_coordination_number": 5.37, "oxygen_bond_angstrom": 2.218, "share_of_its_oxygens_on_Si": 0.37, "share_of_its_oxygens_on_Hf": 0.7}}, "Si_O_Si_bridges": 39, "oxygens_on_one_Si": 18, "O_O_bonds": 0}, "structure_from_the_learned_potentials": {"cell_angstrom": [10.5, 10.5, 29.0], "elements": "O Si O O O O Si O O O Si O O O Si O O Si O Si O Si O O O Si O Si Si O Si Si O O O O Si O O O O O Si O O O O O Si Si Si Si O O O O O O O O Si O O Si Si Si O O Si O Si O Hf O O O Hf Hf Hf O O O Hf Hf O O O Hf Hf O O Hf O O O O Hf O O Hf Hf Hf O O O O O O Hf O Hf O O O O O Hf O Hf Hf O Hf O Hf O O O O O O Hf O Hf O O O O O Hf Hf O O O O Tm Tm O O O O Po O Tm Tm O O Tm O Po O O Tm O O O", "tags": "101011110110010110111010100010111101110000100001001010100100000101101100222222211122122112121111122112221122211121212121212121212211221212111211111111111111111111111", "positions_angstrom": [[9.396, 10.478, 15.128], [9.276, 6.598, 8.739], [2.47, 9.462, 11.283], [2.996, 5.014, 5.022], [8.508, 2.611, 10.882], [7.336, 8.181, 11.176], [8.525, 7.13, 11.431], [3.689, 7.446, 9.992], [1.563, 6.036, 6.753], [8.662, 6.161, 10.146], [9.903, 2.731, 11.768], [9.256, 2.443, 7.307], [2.486, 1.594, 8.747], [3.898, 4.93, 15.672], [8.118, 1.306, 7.196], [6.227, 1.72, 13.58], [4.048, 0.817, 12.731], [5.619, 5.34, 8.293], [5.092, 9.418, 10.999], [3.688, 9.049, 10.294], [8.967, 5.184, 14.858], [3.418, 9.474, 7.276], [4.634, 3.288, 12.307], [8.483, 7.932, 8.221], [4.624, 1.671, 15.701], [4.455, 5.193, 5.725], [5.246, 6.572, 5.363], [1.819, 4.564, 6.09], [10.303, 1.269, 14.633], [4.248, 5.209, 7.383], [5.308, 1.775, 12.245], [1.496, 2.594, 9.613], [10.144, 2.33, 15.906], [2.328, 3.846, 13.391], [0.328, 7.123, 8.686], [9.925, 7.934, 11.54], [6.001, 8.521, 11.991], [2.554, 3.267, 10.631], [0.644, 3.569, 8.594], [4.739, 2.2, 7.439], [10.146, 8.079, 6.312], [4.772, 8.794, 6.701], [2.611, 4.581, 16.597], [6.522, 4.073, 7.774], [7.016, 1.912, 6.162], [3.622, 9.763, 8.879], [6.17, 6.789, 7.821], [6.152, 1.47, 10.914], [5.922, 2.996, 6.683], [5.887, 7.631, 6.448], [7.658, 1.356, 10.244], [8.675, 8.676, 6.795], [9.77, 1.977, 13.231], [8.685, 10.321, 6.844], [0.452, 1.83, 10.671], [0.257, 4.085, 5.987], [2.465, 3.141, 6.611], [8.176, 6.263, 12.712], [2.119, 8.528, 7.13], [7.323, 1.287, 8.61], [10.026, 3.853, 7.44], [3.101, 0.407, 6.543], [5.366, 3.873, 5.423], [4.431, 6.326, 10.881], [0.922, 7.451, 7.192], [7.831, 6.179, 14.296], [5.192, 7.067, 12.14], [9.201, 5.213, 7.84], [3.133, 3.907, 11.978], [3.323, 5.455, 11.623], [3.167, 1.871, 7.291], [7.318, 8.254, 5.958], [9.667, 2.357, 22.448], [8.312, 9.361, 23.909], [3.061, 5.856, 23.918], [8.311, 5.856, 23.91], [9.679, 5.856, 22.441], [7.01, 4.104, 23.547], [9.679, 9.358, 22.44], [0.952, 7.502, 18.908], [4.814, 3.978, 18.382], [1.531, 0.591, 18.465], [1.765, 7.606, 23.548], [7.016, 7.607, 23.54], [9.244, 9.332, 20.276], [8.253, 0.621, 21.958], [5.862, 2.359, 23.976], [0.646, 2.272, 17.82], [8.177, 7.339, 19.801], [3.003, 4.099, 21.967], [1.662, 9.44, 20.29], [1.757, 0.609, 23.555], [6.722, 3.083, 16.314], [4.262, 9.317, 20.339], [9.556, 0.681, 18.285], [9.643, 5.824, 20.198], [5.312, 9.158, 17.967], [0.609, 2.357, 23.978], [5.532, 4.104, 22.163], [5.268, 0.135, 14.666], [3.317, 4.089, 19.709], [4.427, 5.857, 22.446], [0.283, 4.104, 22.165], [5.871, 5.862, 23.968], [3.522, 8.267, 18.145], [3.666, 9.327, 14.534], [3.016, 7.609, 21.964], [5.531, 0.611, 22.164], [4.415, 2.358, 22.455], [4.203, 0.396, 18.137], [3.106, 0.413, 19.805], [0.416, 10.112, 12.639], [5.872, 9.355, 23.97], [7.002, 5.736, 20.246], [5.542, 7.608, 22.152], [2.438, 6.769, 14.008], [7.01, 0.61, 23.547], [8.085, 7.634, 14.987], [4.426, 9.358, 22.448], [8.311, 9.177, 16.119], [3.053, 2.36, 23.936], [2.797, 7.741, 19.827], [8.254, 4.098, 21.959], [0.198, 9.469, 18.86], [0.62, 5.86, 23.972], [1.158, 5.168, 15.991], [3.061, 9.36, 23.92], [3.998, 2.237, 20.274], [0.283, 0.611, 22.164], [3.002, 0.62, 21.969], [8.274, 4.157, 19.78], [6.155, 9.147, 13.438], [1.758, 4.104, 23.554], [8.304, 2.359, 23.927], [3.973, 5.967, 20.25], [0.294, 7.608, 22.155], [2.287, 3.024, 16.883], [8.267, 7.609, 21.954], [8.196, 0.875, 19.765], [2.399, 10.235, 13.274], [7.864, 5.401, 17.961], [0.619, 9.354, 23.971], [6.478, 7.934, 19.055], [6.704, 0.108, 18.728], [5.572, 2.02, 17.852], [0.49, 5.485, 18.456], [10.487, 4.188, 11.935], [1.422, 3.561, 19.334], [6.411, 9.91, 16.194], [5.4, 7.416, 16.684], [10.493, 9.758, 10.763], [9.151, 8.409, 17.777], [8.567, 3.902, 16.408], [5.357, 3.48, 14.829], [9.718, 3.733, 18.167], [7.127, 2.596, 19.296], [4.505, 6.988, 14.825], [8.538, 0.041, 10.659], [0.963, 5.417, 13.834], [1.385, 0.877, 14.529], [2.633, 5.405, 18.031], [5.771, 5.936, 18.302], [6.302, 5.619, 14.483], [9.409, 2.434, 20.416], [5.35, 5.405, 9.892]]}, "structure_after_r2SCAN": {"cell_angstrom": [10.5, 10.5, 29.0], "elements": "O Si O O O O Si O O O Si O O O Si O O Si O Si O Si O O O Si O Si Si O Si Si O O O O Si O O O O O Si O O O O O Si Si Si Si O O O O O O O O Si O O Si Si Si O O Si O Si O Hf O O O Hf Hf Hf O O O Hf Hf O O O Hf Hf O O Hf O O O O Hf O O Hf Hf Hf O O O O O O Hf O Hf O O O O O Hf O Hf Hf O Hf O Hf O O O O O O Hf O Hf O O O O O Hf Hf O O O O Tm Tm O O O O Po O Tm Tm O O Tm O Po O O Tm O O O", "tags": "101011110110010110111010100010111101110000100001001010100100000101101100222222211122122112121111122112221122211121212121212121212211221212111211111111111111111111111", "positions_angstrom": [[9.426, 10.549, 14.948], [9.276, 6.598, 8.739], [2.377, 9.368, 11.191], [2.996, 5.014, 5.022], [8.396, 2.654, 10.836], [7.278, 8.201, 11.078], [8.512, 7.204, 11.361], [3.679, 7.397, 9.902], [1.563, 6.036, 6.753], [8.606, 6.158, 10.125], [9.836, 2.807, 11.648], [9.256, 2.443, 7.307], [2.486, 1.594, 8.747], [4.062, 5.03, 15.244], [8.118, 1.306, 7.196], [6.228, 1.644, 13.34], [3.954, 0.76, 12.602], [5.619, 5.34, 8.293], [5.008, 9.336, 11.028], [3.633, 8.988, 10.264], [9.369, 5.603, 14.795], [3.418, 9.474, 7.276], [4.549, 3.268, 12.285], [8.483, 7.932, 8.221], [4.728, 1.83, 15.486], [4.455, 5.193, 5.725], [5.246, 6.572, 5.363], [1.819, 4.564, 6.09], [10.373, 1.271, 14.427], [4.248, 5.209, 7.383], [5.183, 1.733, 12.112], [1.464, 2.572, 9.602], [10.318, 2.393, 15.634], [2.21, 3.984, 13.347], [0.328, 7.123, 8.686], [9.922, 7.984, 11.307], [5.951, 8.403, 11.943], [2.51, 3.156, 10.668], [0.644, 3.569, 8.594], [4.739, 2.2, 7.439], [10.146, 8.079, 6.312], [4.772, 8.794, 6.701], [2.816, 4.649, 16.202], [6.522, 4.073, 7.774], [7.016, 1.912, 6.162], [3.622, 9.763, 8.879], [6.17, 6.789, 7.821], [6.011, 1.482, 10.756], [5.922, 2.996, 6.683], [5.887, 7.631, 6.448], [7.575, 1.371, 10.241], [8.675, 8.676, 6.795], [9.776, 2.01, 13.078], [8.685, 10.321, 6.844], [0.341, 1.834, 10.561], [0.257, 4.085, 5.987], [2.465, 3.141, 6.611], [8.259, 6.527, 12.762], [2.119, 8.528, 7.13], [7.323, 1.287, 8.61], [10.026, 3.853, 7.44], [3.101, 0.407, 6.543], [5.366, 3.873, 5.423], [4.364, 6.256, 10.802], [0.922, 7.451, 7.192], [8.072, 6.508, 14.384], [5.189, 6.92, 12.046], [9.201, 5.213, 7.84], [3.042, 3.892, 11.978], [3.211, 5.413, 11.49], [3.167, 1.871, 7.291], [7.318, 8.254, 5.958], [10.015, 2.308, 22.032], [8.66, 9.311, 23.492], [3.409, 5.807, 23.502], [8.66, 5.807, 23.494], [10.028, 5.806, 22.025], [7.358, 4.055, 23.131], [10.028, 9.309, 22.024], [1.23, 7.435, 18.622], [5.07, 3.936, 17.938], [1.728, 0.618, 18.185], [2.113, 7.557, 23.132], [7.365, 7.558, 23.124], [9.585, 9.334, 19.927], [8.601, 0.571, 21.542], [6.21, 2.31, 23.56], [0.874, 2.294, 17.501], [8.468, 7.319, 19.406], [3.352, 4.05, 21.551], [1.962, 9.385, 19.961], [2.105, 0.559, 23.139], [7.042, 2.946, 15.932], [4.582, 9.279, 19.899], [9.727, 0.416, 17.738], [9.917, 5.769, 19.798], [5.482, 9.12, 17.742], [0.958, 2.308, 23.562], [5.88, 4.055, 21.747], [5.272, 0.21, 14.565], [3.6, 4.052, 19.303], [4.776, 5.808, 22.03], [0.632, 4.055, 21.749], [6.22, 5.813, 23.552], [3.593, 8.387, 17.761], [3.694, 9.411, 14.591], [3.364, 7.56, 21.548], [5.879, 0.562, 21.748], [4.763, 2.309, 22.039], [4.482, 0.408, 17.804], [3.352, 0.389, 19.43], [0.357, 10.095, 12.571], [6.221, 9.306, 23.554], [7.284, 5.667, 19.863], [5.89, 7.559, 21.736], [2.453, 7.164, 13.756], [7.358, 0.56, 23.131], [8.222, 7.95, 15.086], [4.775, 9.309, 22.032], [8.463, 9.51, 16.299], [3.401, 2.31, 23.52], [3.068, 7.683, 19.452], [8.602, 4.049, 21.543], [0.527, 9.371, 18.524], [0.968, 5.811, 23.556], [1.376, 5.347, 15.669], [3.409, 9.311, 23.504], [4.298, 2.207, 19.851], [0.632, 0.562, 21.748], [3.35, 0.571, 21.553], [8.541, 4.113, 19.392], [5.993, 8.866, 13.457], [2.107, 4.055, 23.138], [8.652, 2.31, 23.511], [4.309, 5.925, 19.816], [0.642, 7.558, 21.739], [2.402, 3.114, 16.464], [8.615, 7.56, 21.538], [8.539, 0.795, 19.398], [2.388, 10.046, 13.219], [8.076, 5.335, 17.584], [0.968, 9.305, 23.555], [6.723, 7.879, 18.76], [7.135, -0.028, 18.27], [5.893, 1.976, 17.533], [0.725, 5.494, 18.035], [10.424, 4.257, 11.763], [1.693, 3.588, 18.939], [6.48, 10.022, 15.959], [5.528, 7.459, 16.478], [10.412, 9.85, 10.711], [9.396, 8.219, 17.65], [8.794, 3.978, 16.017], [5.594, 3.554, 14.594], [9.941, 3.742, 17.787], [7.413, 2.495, 19.023], [4.652, 7.201, 14.621], [8.458, 0.079, 10.709], [1.028, 5.72, 13.635], [1.449, 0.829, 14.362], [2.906, 5.422, 17.653], [6.032, 5.89, 17.972], [6.662, 5.693, 14.599], [9.816, 2.312, 19.928], [5.318, 5.326, 9.871]]}, "notes_on_the_results": {"known_limit": "Where our DFT code holds a lanthanide's 4f shell in the core, it uses pslibrary's PAW files with an added f projector. That projector was set by agreement with VASP, so a repeat in VASP isn't wholly independent. "}, "run_times": ["melt and quench of 2 cells with the learned potential PET-MAD, 64 runs (165 atoms): 2,279 to 7,648 s each on 4 vCPUs (AMD EPYC, Intel Xeon).", "r²SCAN relaxation in our DFT code, 127 runs (165 atoms): 363 to 1,879 s each on 16 vCPUs (AMD EPYC, Intel Xeon).", "HSE06 single point in our DFT code, 4 runs (165 atoms): 775 to 1,304 s each on 16 vCPUs (AMD EPYC, Intel Xeon)."]}